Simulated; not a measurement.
{"series": "The residual resistivity of CaSi (CrB type) with defects, about 6 for each 100 of all the crystal's sites", "what_changes": "the defect", "about": "These values are gathered from the members' own records, and the series may have further members that aren't given here. A pair of members is compared in the methods that have both. The methods disagree on it if two put it in opposite orders, each by more than any stated margin, and it's otherwise too close to tell if one is within that margin. Signs are counted likewise. A percentage is null where the mean size is within the margin. Agreement between methods doesn't show that they're right.", "quantities": [{"quantity": "the residual resistivity, in µΩ·cm", "methods_and_checks": ["The Kubo–Greenwood formula on plane-wave DFT in VASP, with our own extrapolation from an added scattering rate η to none, in three random supercells of about 200 sites, with their atoms at rest after relaxations by a learned potential and then PBEsol. The cells' scatter leaves a value unsure by several per cent or more, in all the methods alike, so close members' order is unsure. We didn't calculate whether a crystal would hold so much disorder. We compared about 680 of our results with about 3 defects for each 100 sites, in PBEsol, with the dilute limit by another method and program, which they needn't match exactly. In hosts with ample carriers, about 530 defects with no spin gave a median of 0.99 times that limit, with four fifths between 0.78 and 1.22 times, and all between 0.3 and 2.5. Another 70 weak scatterers, whose limit is under 5 µΩ·cm, gave 0.8 to 2.3 times, and 34 that were run with spin 0.2 to 1.9. In semimetals and other hosts with few carriers, 46 gave 0.1 to 3.3 times. That leaves out the cases that we call unresolved and ten whose guests lay in another place, and no larger amount was compared. The functionals share these errors, so their spread is no bound on them. This method narrowly passed its lab check on crystals. r²SCAN (or PBEsol, for three with moments) was off by a factor of 1.32 on average, where our limit for passing is 1.35, against the measured residual resistivities of 21 crystals with 2 to 26% of vacancies or solutes. It gave 0.6 to 1.3 times the measured value, but 3.5 times for one nitride whose perfect crystal is unstable. It put in the right order all ten pairs that differ only in amount, and whose measured values differ by over 20%. None had interstitials or exchanged atoms, and none was of NiAl, TiN, Ru, Mo, Rh or Ir."], "members": [{"member": "Ca on sites of Si", "note": "The perfect crystal has few or slow carriers, which so few k-points sample poorly, so with few or weak defects the value may be off severalfold. In the relaxation up to 15 of a cell's atoms on sites moved by over 0.6 Å, so many of its defects may have changed their form, and the name says only how they began.", "r²SCAN": 298.0, "PBEsol": 241.0, "LDA": 243.0}, {"member": "Si on sites of Ca", "note": "Above about 300 µΩ·cm, localisation and the functionals' too small gaps matter, so the true value may be far higher. The perfect crystal has few or slow carriers, which so few k-points sample poorly, so with few or weak defects the value may be off severalfold. In the relaxation up to 14 of a cell's atoms on sites moved by over 0.6 Å, so many of its defects may have changed their form, and the name says only how they began.", "r²SCAN": 330.0, "PBEsol": 263.0, "LDA": 266.0}, {"member": "vacancies on sites of Ca", "note": "The perfect crystal has few or slow carriers, which so few k-points sample poorly, so with few or weak defects the value may be off severalfold.", "r²SCAN": 226.0, "PBEsol": 176.0, "LDA": 178.0}, {"member": "vacancies on sites of Si", "note": "The perfect crystal has few or slow carriers, which so few k-points sample poorly, so with few or weak defects the value may be off severalfold.", "r²SCAN": 298.0, "PBEsol": 238.0, "LDA": 240.0}], "agreement": {"margin": 2.0, "all methods": {"on_each_member's_sign": {"agree": 4, "disagree": 0}, "on_each_pair's_order": {"agree": 5, "disagree": 0, "too_close_to_tell": 1}}, "PBEsol against r²SCAN": {"on_each_member's_sign": {"agree": 4, "disagree": 0}, "on_each_pair's_order": {"agree": 5, "disagree": 0, "too_close_to_tell": 1}, "mean_difference": -58.5, "mean_absolute_difference_as_percent_of_the_mean_size": 20.3, "mean_absolute_difference_in_changes_between_members_as_percent_of_their_mean_size": 17.3}, "LDA against r²SCAN": {"on_each_member's_sign": {"agree": 4, "disagree": 0}, "on_each_pair's_order": {"agree": 5, "disagree": 0, "too_close_to_tell": 1}, "mean_difference": -56.2, "mean_absolute_difference_as_percent_of_the_mean_size": 19.5, "mean_absolute_difference_in_changes_between_members_as_percent_of_their_mean_size": 16.3}}}]}